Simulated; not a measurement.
{"material": "amorphous Ta₀.₉Be₀.₁O₂.₀₁N₀.₂₂ on monolayer WSe₂", "family": "amorphous insulators on monolayer channels", "design": {"channel": "WSe2", "host": "Ta", "guest": "Be", "share": 0.1, "nitrogen": 0.1}, "what": "one periodic stack of amorphous Ta₀.₉Be₀.₁O₂.₀₁N₀.₂₂ and monolayer WSe₂, with two interfaces", "formula": "Be4Ta35W12H8N9O82Se24", "method": "A stack is periodic, with one perfect trigonal prismatic sheet of 12 formula units between the two faces of a film of the insulator. The film was melted and quenched alone by the learned potential PET-MAD, with every mass set to 25 u, and four hydrogens on each face, which extra anions balance (two H₂O in an oxide). Restraints kept it within 21 Å, the anions apart, and each hydrogen on an anion near its face. That potential, with D3's dispersion, laid the sheet on the film and set the stack's height. Then r²SCAN+rVV10 relaxed its atoms for up to about eight steps at Γ, and r²SCAN at one other k-point lined up the sheet and the film's middle by the potentials at their atoms. The insulator's edges are medians over 6 cells of the glass alone, which PET-MAD quenched and r²SCAN relaxed. They are from PBE0 with 1/ε∞ of exact exchange, in one snapshot of PET-MAD's zero-point and 300 K vibrations. The sheet is cut from the 2H crystal, as r²SCAN+rVV10 relaxes that. Its edges are the free sheet's in HSE06, each moved as spin–orbit coupling moves r²SCAN's. The code is our DFT code, but for the crystal, the spin–orbit shifts and the glass's ε∞, which are VASP's.", "check_against_measurements": {"summary": "This method failed its check, against 20 barriers for holes by photoemission on MoS₂ and WS₂ of one or more layers. A change of insulator was 1.31 eV off (root mean square), where 0.5 was allowed and predicting no change gives 1.28. The values were 1.0 eV off, and the worst, one each of TiO₂ and ZnO, 2.5 eV. Three changes of channel on silica were 0.95 eV off, against 0.57. Six conduction edges by internal photoemission were from 0.4 eV too low to 1.4 eV too high. These figures are from before hydrogen was tethered to the anions in the melt. The channel's gap, which the barrier for electrons subtracts, is unchecked, as are the density, the permittivity and the bonds.", "properties": {}}, "caveats": ["The barriers rest on the dipoles of the film's faces, which the potential and the assumed amount of hydrogen set, and the standard errors leave that out. The potential feels no long-range field, and nothing keeps a film unpolarised. So a stack's barriers are for the film's middle, between faces whose own can differ by 2 eV. An insulator that is grown on a sheet may meet it quite differently, and its screening of the sheet's gap isn't included.", "A stack has a gap if r²SCAN gives it over 0.3 eV at its one k-point. The others are averaged in, and the mean is unsound if they are the majority.", "By our own rule, a cell is partly crystallised if its cations' strongest Bragg peak is over half a perfect crystal's. Glassy ones have 0.15 to 0.4 of it, and some lie between.", "The hybrid's gaps of these glasses can miss those of real films by about 2 eV either way. Silica's is 9.9 eV against a measured 8.9 (Afanas'ev and Stesmans, 2000).", "The quick quench leaves defects in some films, such as molecules of water, or silicon with under four anions."], "this_stack": {"electron_barrier_ev": 0.066, "hole_barrier_ev": 2.845, "r2scan_gap_at_one_k_point_ev": 1.798}, "mean_of_all_stacks": {"electron_barrier_ev": 0.131, "hole_barrier_ev": 2.779, "percent_with_a_gap": 100.0}, "partly_crystallised": false, "strongest_bragg_peak_of_the_cations": 0.211, "closest_pair_across_without_hydrogen": {"atoms": "Se–O", "angstrom": 3.05}, "hydrogens_on_no_anion": 0, "oxygens_with_two_or_more_hydrogens": 1, "quench_ps": 14.7, "structure_from_learned_potential": {"lattice_angstrom": [[11.424, 0.0, 0.0], [-5.712, 9.894, 0.0], [0.0, 0.0, 26.686]], "sites_fractional": [["W", 0.1662, 0.6812, 0.0613], ["Se", 0.8313, 0.3468, 0.0004], ["Se", 0.8342, 0.3489, 0.1239], ["W", 0.3342, 0.0149, 0.0613], ["Se", 0.9988, 0.6803, 0.9986], ["Se", 0.9994, 0.6819, 0.1227], ["W", 0.1667, 0.1824, 0.0607], ["Se", 0.8319, 0.8477, 0.9987], ["Se", 0.8338, 0.8472, 0.1238], ["W", 0.3342, 0.5143, 0.0612], ["Se", 0.9983, 0.1797, 0.9994], ["Se", 0.0004, 0.1808, 0.124], ["W", 0.4997, 0.8475, 0.0619], ["Se", 0.1669, 0.5142, 0.9995], ["Se", 0.1675, 0.5148, 0.1233], ["W", 0.5002, 0.3482, 0.0615], ["Se", 0.1673, 0.0149, 0.9986], ["Se", 0.1668, 0.0162, 0.1221], ["W", 0.6663, 0.6809, 0.0615], ["Se", 0.3345, 0.3483, 0.9986], ["Se", 0.3327, 0.3476, 0.1236], ["W", 0.8324, 0.0135, 0.0619], ["Se", 0.5007, 0.6818, 0.999], ["Se", 0.4995, 0.6805, 0.124], ["W", 0.6657, 0.1806, 0.0625], ["Se", 0.3338, 0.8478, 0.9992], ["Se", 0.3318, 0.8473, 0.1238], ["W", 0.8318, 0.5145, 0.0616], ["Se", 0.5011, 0.1815, 0.9993], ["Se", 0.4988, 0.1812, 0.1244], ["W", 0.9989, 0.8479, 0.0605], ["Se", 0.666, 0.5145, 0.9989], ["Se", 0.6662, 0.5147, 0.1242], ["W", 0.9999, 0.3471, 0.0619], ["Se", 0.6664, 0.0146, 0.9998], ["Se", 0.6663, 0.0139, 0.1246], ["O", 0.3412, 0.3428, 0.8219], ["O", 0.8206, 0.2013, 0.5544], ["O", 0.6327, 0.6749, 0.4888], ["Ta", 0.1958, 0.5655, 0.4761], ["O", 0.5098, 0.4528, 0.6674], ["Ta", 0.0843, 0.9727, 0.7576], ["O", 0.7787, 0.8539, 0.5538], ["N", 0.7785, 0.338, 0.2551], ["Ta", 0.8665, 0.5233, 0.4927], ["Ta", 0.2642, 0.3508, 0.5241], ["Ta", 0.6427, 0.1117, 0.7704], ["O", 0.4842, 0.433, 0.3898], ["N", 0.4424, 0.3332, 0.5008], ["O", 0.1302, 0.1805, 0.5022], ["Be", 0.1326, 0.2629, 0.2821], ["Ta", 0.1589, 0.5111, 0.721], ["O", 0.7802, 0.9164, 0.6639], ["O", 0.3356, 0.1097, 0.5748], ["Ta", 0.9044, 0.6049, 0.6146], ["N", 0.0603, 0.5782, 0.2213], ["O", 0.1141, 0.9247, 0.4049], ["O", 0.8105, 0.1282, 0.4448], ["O", 0.4546, 0.6298, 0.3508], ["Ta", 0.568, 0.7697, 0.5306], ["Ta", 0.6625, 0.3263, 0.3112], ["O", 0.9679, 0.5795, 0.6757], ["O", 0.8463, 0.6502, 0.5367], ["O", 0.4964, 0.2643, 0.873], ["Ta", 0.9153, 0.5984, 0.7483], ["O", 0.8013, 0.2005, 0.6484], ["O", 0.2492, 0.9747, 0.723], ["O", 0.0375, 0.324, 0.7015], ["O", 0.2746, 0.0553, 0.3246], ["Ta", 0.8993, 0.9125, 0.6077], ["Ta", 0.7746, 0.8881, 0.8283], ["O", 0.0784, 0.2651, 0.8161], ["O", 0.1618, 0.438, 0.5305], ["O", 0.9822, 0.8242, 0.3152], ["Ta", 0.5307, 0.4865, 0.4565], ["N", 0.0149, 0.5554, 0.3194], ["O", 0.5148, 0.6992, 0.6925], ["O", 0.8627, 0.7387, 0.6349], ["Be", 0.4554, 0.1062, 0.6074], ["Be", 0.2282, 0.3657, 0.8037], ["O", 0.7016, 0.7338, 0.87], ["O", 0.7591, 0.3334, 0.3701], ["Be", 0.8084, 0.7565, 0.5117], ["N", 0.5118, 0.6838, 0.5906], ["O", 0.5969, 0.9495, 0.5149], ["O", 0.0619, 0.1098, 0.2954], ["O", 0.9587, 0.2966, 0.3482], ["O", 0.9239, 0.8712, 0.4799], ["O", 0.2558, 0.4851, 0.768], ["O", 0.4943, 0.1014, 0.8016], ["O", 0.1249, 0.8748, 0.219], ["O", 0.4951, 0.8765, 0.315], ["Ta", 0.0958, 0.999, 0.3411], ["Ta", 0.9199, 0.148, 0.6801], ["O", 0.5892, 0.6033, 0.2738], ["O", 0.0204, 0.5157, 0.7621], ["O", 0.0383, 0.0693, 0.7149], ["O", 0.2382, 0.8179, 0.2941], ["O", 0.9777, 0.352, 0.9032], ["O", 0.3872, 0.9502, 0.3946], ["O", 0.2576, 0.5239, 0.6601], ["O", 0.9317, 0.5747, 0.4245], ["Ta", 0.9257, 0.2186, 0.8529], ["O", 0.279, 0.3693, 0.3009], ["O", 0.0908, 0.7157, 0.5924], ["O", 0.679, 0.2553, 0.7303], ["O", 0.3486, 0.4842, 0.4698], ["O", 0.5434, 0.1353, 0.3098], ["Ta", 0.3963, 0.2188, 0.8112], ["Ta", 0.4532, 0.471, 0.3206], ["O", 0.786, 0.3361, 0.4786], ["Ta", 0.5936, 0.3566, 0.6944], ["O", 0.8751, 0.6674, 0.2434], ["O", 0.6364, 0.9185, 0.7956], ["O", 0.7429, 0.531, 0.3279], ["O", 0.0901, 0.4548, 0.4234], ["Ta", 0.5844, 0.8155, 0.358], ["O", 0.0631, 0.3238, 0.2506], ["O", 0.6988, 0.5016, 0.4606], ["O", 0.9527, 0.9315, 0.8074], ["Ta", 0.4237, 0.1579, 0.5099], ["O", 0.5243, 0.9545, 0.7189], ["O", 0.2219, 0.0688, 0.8077], ["O", 0.4605, 0.2808, 0.7456], ["O", 0.5497, 0.8519, 0.4229], ["O", 0.3917, 0.7136, 0.5027], ["O", 0.8761, 0.5953, 0.8183], ["O", 0.7317, 0.436, 0.6356], ["O", 1.0, 0.7854, 0.7395], ["N", 0.5846, 0.1773, 0.5565], ["O", 0.8216, 0.8901, 0.255], ["N", 0.03, 0.0894, 0.3963], ["Ta", 0.2174, 0.896, 0.577], ["O", 0.9776, 0.1033, 0.6185], ["Ta", 0.8911, 0.1332, 0.3832], ["Ta", 0.7738, 0.6869, 0.2967], ["O", 0.7894, 0.0709, 0.7327], ["O", 0.8682, 0.4499, 0.5666], ["Ta", 0.0759, 0.0166, 0.4554], ["O", 0.3145, 0.897, 0.5196], ["N", 0.8435, 0.0377, 0.8728], ["O", 0.5111, 0.3467, 0.2973], ["O", 0.7257, 0.7708, 0.3514], ["O", 0.7339, 0.5109, 0.7295], ["O", 0.2583, 0.0613, 0.4772], ["N", 0.3513, 0.9338, 0.6277], ["O", 0.0624, 0.5942, 0.5024], ["O", 0.7841, 0.2197, 0.8178], ["O", 0.0672, 0.9352, 0.5834], ["Ta", 0.734, 0.2776, 0.6016], ["Ta", 0.4249, 0.5466, 0.6396], ["Ta", 0.3866, 0.9656, 0.3267], ["O", 0.7329, 0.7837, 0.7592], ["O", 0.5481, 0.2061, 0.6482], ["Ta", 0.0622, 0.7171, 0.2619], ["Ta", 0.7076, 0.1507, 0.5003], ["O", 0.2441, 0.7139, 0.713], ["O", 0.2596, 0.7291, 0.4351], ["Ta", 0.9825, 0.4268, 0.263], ["Ta", 0.6537, 0.8557, 0.7208], ["Ta", 0.9512, 0.4591, 0.3798], ["O", 0.7507, 0.0056, 0.3463], ["Ta", 0.4152, 0.8809, 0.459], ["O", 0.335, 0.3965, 0.5894], ["O", 0.5208, 0.0955, 0.4652], ["Ta", 0.3423, 0.8951, 0.6975], ["H", 0.0536, 0.8861, 0.2051], ["H", 0.7378, 0.3106, 0.2201], ["H", 0.9054, 0.971, 0.2666], ["H", 0.7539, 0.9169, 0.2571], ["H", 0.0452, 0.3928, 0.9291], ["H", 0.6873, 0.6488, 0.857], ["H", 0.5508, 0.2231, 0.8788], ["H", 0.9121, 0.5688, 0.8457]]}, "structure_after_r2scan": {"lattice_angstrom": [[11.424, 0.0, 0.0], [-5.712, 9.894, 0.0], [0.0, 0.0, 26.686]], "sites_fractional": [["W", 0.1685, 0.6828, 0.0616], ["Se", 0.8335, 0.3486, 0.9997], ["Se", 0.8359, 0.3497, 0.1241], ["W", 0.3356, 0.0156, 0.0614], ["Se", 0.0015, 0.6818, 0.9985], ["Se", 0.0015, 0.6832, 0.1234], ["W", 0.1691, 0.184, 0.0607], ["Se", 0.8349, 0.8492, 0.9983], ["Se", 0.836, 0.849, 0.1237], ["W", 0.3367, 0.5156, 0.0612], ["Se", 0.0013, 0.1822, 0.9986], ["Se", 0.0023, 0.1823, 0.124], ["W", 0.5016, 0.8488, 0.0617], ["Se", 0.1699, 0.5166, 0.9995], ["Se", 0.1701, 0.5158, 0.1238], ["W", 0.5021, 0.3492, 0.0614], ["Se", 0.1696, 0.0166, 0.9983], ["Se", 0.169, 0.0182, 0.1226], ["W", 0.669, 0.6826, 0.0613], ["Se", 0.3367, 0.3497, 0.9982], ["Se", 0.3354, 0.3491, 0.124], ["W", 0.8354, 0.0156, 0.0613], ["Se", 0.5029, 0.6832, 0.9987], ["Se", 0.5023, 0.6822, 0.1242], ["W", 0.6682, 0.1818, 0.062], ["Se", 0.3355, 0.8491, 0.9989], ["Se", 0.3346, 0.8488, 0.1244], ["W", 0.8348, 0.5162, 0.0616], ["Se", 0.5026, 0.1821, 0.9991], ["Se", 0.5014, 0.1824, 0.1244], ["W", 0.0019, 0.8495, 0.0606], ["Se", 0.6686, 0.5158, 0.9987], ["Se", 0.6683, 0.5159, 0.1243], ["W", 0.0019, 0.3487, 0.0616], ["Se", 0.6682, 0.0157, 0.9991], ["Se", 0.669, 0.015, 0.1244], ["O", 0.3373, 0.3464, 0.819], ["O", 0.8191, 0.2028, 0.5546], ["O", 0.6305, 0.6705, 0.4883], ["Ta", 0.1931, 0.5667, 0.4759], ["O", 0.5075, 0.4548, 0.667], ["Ta", 0.0806, 0.9736, 0.7576], ["O", 0.7784, 0.8532, 0.5528], ["N", 0.7822, 0.3374, 0.2564], ["Ta", 0.8649, 0.5221, 0.4926], ["Ta", 0.2617, 0.3491, 0.5237], ["Ta", 0.6418, 0.1162, 0.7706], ["O", 0.4832, 0.4212, 0.3892], ["N", 0.4328, 0.3238, 0.4981], ["O", 0.1284, 0.1788, 0.5011], ["Be", 0.136, 0.26, 0.2821], ["Ta", 0.1548, 0.513, 0.7177], ["O", 0.7771, 0.9196, 0.6634], ["O", 0.338, 0.1135, 0.5762], ["Ta", 0.9046, 0.6075, 0.614], ["N", 0.0633, 0.5707, 0.2248], ["O", 0.1253, 0.9312, 0.4069], ["O", 0.8137, 0.1278, 0.4451], ["O", 0.4596, 0.6246, 0.3552], ["Ta", 0.5694, 0.7693, 0.5292], ["Ta", 0.6612, 0.3214, 0.3108], ["O", 0.9692, 0.5814, 0.6752], ["O", 0.8438, 0.6487, 0.5374], ["O", 0.4874, 0.265, 0.8737], ["Ta", 0.9148, 0.5982, 0.7478], ["O", 0.7954, 0.1975, 0.6483], ["O", 0.2481, 0.9777, 0.7231], ["O", 0.0368, 0.3256, 0.6979], ["O", 0.2788, 0.0524, 0.3257], ["Ta", 0.8966, 0.913, 0.6073], ["Ta", 0.7715, 0.8914, 0.8284], ["O", 0.0747, 0.266, 0.8096], ["O", 0.1586, 0.436, 0.5288], ["O", 0.9829, 0.8222, 0.3182], ["Ta", 0.5258, 0.4808, 0.4553], ["N", 0.0095, 0.5523, 0.3214], ["O", 0.5125, 0.7024, 0.6916], ["O", 0.8622, 0.74, 0.6351], ["Be", 0.4445, 0.1046, 0.6111], ["Be", 0.2248, 0.3679, 0.7992], ["O", 0.6928, 0.7452, 0.8733], ["O", 0.7521, 0.3275, 0.3714], ["Be", 0.8048, 0.7526, 0.5114], ["N", 0.5145, 0.6845, 0.5897], ["O", 0.6005, 0.951, 0.5146], ["O", 0.0662, 0.1084, 0.2973], ["O", 0.9568, 0.2968, 0.3476], ["O", 0.9187, 0.8638, 0.4781], ["O", 0.2552, 0.4878, 0.7634], ["O", 0.4922, 0.1048, 0.8007], ["O", 0.1334, 0.8726, 0.2221], ["O", 0.4981, 0.8704, 0.3161], ["Ta", 0.1002, 0.9975, 0.3422], ["Ta", 0.9164, 0.1477, 0.679], ["O", 0.5922, 0.6062, 0.2757], ["O", 0.0176, 0.5121, 0.761], ["O", 0.0334, 0.0678, 0.7138], ["O", 0.2383, 0.8092, 0.2978], ["O", 0.9894, 0.3608, 0.8998], ["O", 0.3944, 0.9519, 0.3946], ["O", 0.2559, 0.5322, 0.6563], ["O", 0.9279, 0.5768, 0.4248], ["Ta", 0.9297, 0.2272, 0.8501], ["O", 0.2815, 0.3686, 0.3014], ["O", 0.0892, 0.7229, 0.5911], ["O", 0.6784, 0.2593, 0.7298], ["O", 0.3503, 0.4831, 0.4699], ["O", 0.5434, 0.1304, 0.3073], ["Ta", 0.3927, 0.2219, 0.8113], ["Ta", 0.4562, 0.4677, 0.3207], ["O", 0.7944, 0.3372, 0.4768], ["Ta", 0.5925, 0.3602, 0.6942], ["O", 0.879, 0.6633, 0.247], ["O", 0.6331, 0.9228, 0.7955], ["O", 0.7389, 0.526, 0.3298], ["O", 0.0864, 0.4549, 0.4238], ["Ta", 0.5879, 0.8113, 0.3593], ["O", 0.0628, 0.3165, 0.2512], ["O", 0.6928, 0.4932, 0.4637], ["O", 0.9487, 0.9293, 0.8069], ["Ta", 0.4239, 0.1547, 0.5101], ["O", 0.5231, 0.9587, 0.7181], ["O", 0.2192, 0.0709, 0.8072], ["O", 0.4607, 0.2831, 0.7455], ["O", 0.5539, 0.8495, 0.4243], ["O", 0.3933, 0.711, 0.5016], ["O", 0.8747, 0.5902, 0.8177], ["O", 0.7316, 0.4375, 0.635], ["O", 0.001, 0.7857, 0.7404], ["N", 0.587, 0.1864, 0.554], ["O", 0.823, 0.8819, 0.2555], ["N", 0.0316, 0.0875, 0.3969], ["Ta", 0.217, 0.9021, 0.5736], ["O", 0.9736, 0.1043, 0.6174], ["Ta", 0.8941, 0.1335, 0.3833], ["Ta", 0.7759, 0.6847, 0.2994], ["O", 0.788, 0.0732, 0.7329], ["O", 0.8684, 0.4511, 0.5663], ["Ta", 0.0737, 0.0113, 0.4572], ["O", 0.3272, 0.8947, 0.5214], ["N", 0.8493, 0.0462, 0.8701], ["O", 0.512, 0.3441, 0.2952], ["O", 0.7303, 0.767, 0.355], ["O", 0.7337, 0.515, 0.7279], ["O", 0.2439, 0.0389, 0.4877], ["N", 0.3428, 0.9344, 0.6276], ["O", 0.0644, 0.6007, 0.5026], ["O", 0.782, 0.2244, 0.8176], ["O", 0.0638, 0.9387, 0.5822], ["Ta", 0.7316, 0.2787, 0.6014], ["Ta", 0.4234, 0.5503, 0.639], ["Ta", 0.3891, 0.961, 0.3264], ["O", 0.729, 0.788, 0.7593], ["O", 0.5474, 0.2077, 0.648], ["Ta", 0.0641, 0.7115, 0.263], ["Ta", 0.7098, 0.1512, 0.4995], ["O", 0.2403, 0.7166, 0.7129], ["O", 0.2603, 0.7304, 0.4347], ["Ta", 0.9848, 0.4201, 0.2668], ["Ta", 0.65, 0.8596, 0.7207], ["Ta", 0.9441, 0.456, 0.3811], ["O", 0.7551, 0.0016, 0.3478], ["Ta", 0.418, 0.8801, 0.4587], ["O", 0.3337, 0.399, 0.5887], ["O", 0.5221, 0.0955, 0.4648], ["Ta", 0.3396, 0.8974, 0.6977], ["H", 0.07, 0.8912, 0.2051], ["H", 0.745, 0.3126, 0.2208], ["H", 0.9021, 0.9668, 0.2669], ["H", 0.7537, 0.9029, 0.2465], ["H", 0.0455, 0.3947, 0.9293], ["H", 0.6708, 0.6539, 0.8657], ["H", 0.5367, 0.2204, 0.8833], ["H", 0.9048, 0.5594, 0.8458]]}, "definitions": "The barrier for holes is the channel's valence edge less the insulator's, and that for electrons is the insulator's conduction edge less the channel's. By our own rule, the glass's valence edge passes over one filled level for every 20 anions, which in oxides usually puts it 0.2 to 0.7 eV under the highest, and with nitrogen can put it further. Its conduction edge passes over up to as many empty levels that are spread over fewer than ten atoms.", "run_times": ["r²SCAN and HSE06 on the channel in our DFT code, 2 runs (3 to 12 atoms): 24 to 45 s each on 16 vCPUs (AMD EPYC, Intel Xeon).", "melt, quench and vibrations of the glass with PET-MAD, 6 runs (97 atoms): 979 to 2,559 s each on 4 vCPUs (AMD EPYC, Intel Xeon).", "r²SCAN relaxation of the glass in our DFT code, 6 runs (97 atoms): 176 to 738 s each on 16 vCPUs (AMD EPYC, Intel Xeon).", "levels of the glass in our DFT code, once with HSE06 and twice with dielectric-dependent PBE0, 6 runs (97 atoms): 195 to 451 s each on 16 vCPUs (AMD EPYC).", "melt and quench of the film with PET-MAD, 16 runs (138 atoms): 1,253 to 2,501 s each on 4 vCPUs (AMD EPYC, Intel Xeon).", "relaxation of the sheet on the film with PET-MAD and D3, 16 runs (174 atoms): 424 to 708 s each on 4 vCPUs (AMD EPYC, Intel Xeon).", "r²SCAN+rVV10 relaxation of the stack in our DFT code, 16 runs (174 atoms): 92 to 639 s each on 16 vCPUs (AMD EPYC, Intel Xeon)."]}